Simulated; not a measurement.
{"formula": "CaMg2BiP", "space_group": "P3m1", "property": "refractive index and optical absorption", "method": {"name": "r²SCAN+rVV10 by independent particles, moved to HSE06's gap, without excitons, local fields, phonons or spin–orbit coupling", "program": "dft", "known_error": "In our test on PbTe, whose gap spin–orbit coupling nearly closes, this method falsely made it a solar cell of 28% efficiency."}, "notes": ["If p, d or f levels of Bi form a band edge, spin–orbit coupling mixes them, which can shrink the spread between polarisations.", "The onsets share the error of HSE06's gap. In our tests on 56 compounds of Tl, Pb or Bi, HSE06 without spin–orbit coupling missed the measured gap by 0.5 eV on average, and was usually too wide.", "The remaining notes are on the crystal's structure and ground state.", "Without spin–orbit coupling, the gap in r²SCAN+rVV10 of a compound of Pb, Bi or Po can be far wider than the real one, as it is in PbTe and Bi₂Te₃.", "With spin–orbit coupling a gap in r²SCAN+rVV10 is usually too narrow, so it needn't be nearer the real one than the gap without."], "caution": "Some of these results are doubtful; see the notes after them.", "values": {"refractive_index_at_long_wavelengths": 3.04, "electronic_permittivity": 9.22, "refractive_index_at_589_nm": 3.82, "refractive_index_at_589_nm_by_polarisation": {"across c": 3.87, "along c": 3.71}, "birefringence_at_long_wavelengths": 0.089, "birefringence_at_589_nm": 0.155, "abbe_number": null, "onset_of_direct_absorption_at_1_per_μm_eV": 1.82, "onset_above_band_gap_eV": 0.63, "onset_of_direct_absorption_at_10_per_μm_eV": 2.21, "direct_absorption_at_589_nm_per_μm": 2.5, "efficiency_of_an_ideal_solar_cell_0.5_μm_thick_by_direct_absorption_percent": 18.7}, "structure": {"cell": {"a": 4.475, "c": 7.311}, "sites": [["Ca", "1a", 0, 0, 0], ["Mg", "1b", "1/3", "2/3", 0.3309], ["Mg", "1c", "2/3", "1/3", 0.5899], ["Bi", "1b", "1/3", "2/3", 0.7403], ["P", "1c", "2/3", "1/3", 0.2336]], "relaxed_in": "r²SCAN+rVV10", "starting_structure": "a calculated one from the Open Quantum Materials Database"}, "ground_state": {"method": "r²SCAN+rVV10", "program": "dft", "energy_above_hull_meV_per_atom": 65, "magnetic_order": "none"}, "notes_on_the_results": {"notes": ["Spin–orbit coupling takes much of HSE06's gap, so this spectrum, which lacks it, may be far from the real one.", "Every transition is moved up by 0.05 eV, which makes the least direct gap 1.25 eV, as in HSE06. The band gap in HSE06 is 1.20 eV, and without phonons nothing is absorbed between the two.", "The transition across r²SCAN+rVV10's least direct gap, at Γ, is allowed: its Kane energy 2|p|²/m is 1.14 eV, as a mean over polarisations (1.7 across c and 0.00 along c). That is summed over the 2 transitions within about 0.03 eV of the lowest.", "Direct absorption that is under 1 per μm, but can still matter in a thick piece, begins at the least direct gap of 1.25 eV.", "Some polarisation reaches 1 per μm at 1.75 eV, and at 2.01 eV all of them do, a spread of 0.26 eV. By axis, it is first reached at 2.01 eV across c and 1.75 eV along c.", "Up to 8 eV, the mean ε₂, smoothed by 0.1 eV, has a peak of 19 at 3.7 eV.", "Light of 589 nm lies above the direct gap, so the index there is the real part of a complex one, which we haven't tested and which can change fast with the wavelength. The mean index rises by 0.3471 from 656 to 486 nm, for an Abbe number of 8.2, which doesn't count, since the crystal absorbs at or near those wavelengths.", "Sunlight (AM1.5G) offers 40.0 mA/cm² above the band gap of 1.20 eV, of which a film 500 nm thick on a mirror, with no reflection at its front, absorbs 22.9 by direct transitions. With only the radiative loss of a perfect absorber with that gap, a film's efficiency would be 18.7%.", "Spin–orbit coupling, which is left out, narrows the least direct gap by 0.58 eV, and may move the onsets by as much. The absorption at 589 nm could then be much stronger. A solar cell's efficiency could be far from this one."]}, "run_times": {"this_property": ["HSE06 single point (5 atoms, 144 k-points): 13 s on 16 vCPUs (AMD EPYC).", "r²SCAN+rVV10 single point with independent-particle optics, 2 runs (5 atoms, 196 k-points): 13 s (1 k-point for the optics, 14 empty bands) and 3.5 min (29 empty bands, k·p interpolation between the k-points) on 4 vCPUs (AMD EPYC).", "Together these used 18 vCPU-minutes."]}}